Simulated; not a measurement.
{"formula": "Th3SnC", "space_group": "Cmcm", "property": "Bader charges", "method": {"name": "r²SCAN, with Bader's analysis of the density", "program": "our DFT code", "known_error": "In our tests on over 100 crystals, our DFT code's and VASP's mean charges of an element differed by 0.01 e in the median, and by about 0.3 e at most, in perchlorates, where our DFT code's match a calculation with all the electrons."}, "notes": ["A Bader charge is not an oxidation state: in a salt it's usually smaller, and in an alloy it also counts how the atoms share the space.", "Our own script averages the atoms' charges, and gives any maximum of the density on a bond between two like atoms of a non-metal or metalloid to those atoms.", "Electrons between the atoms, as in an electride, count as an atom's unless the density has a maximum there.", "The values leave out spin–orbit coupling."], "structure": {"cell": {"a": 3.983, "b": 12.775, "c": 10.323}, "sites": [["Th", "4c", 0, 0.0454, 0.25], ["Th", "8f", 0, 0.3717, 0.0425], ["Sn", "4c", 0, 0.7517, 0.25], ["C", "4a", 0, 0, 0]], "relaxed_in": "r²SCAN", "starting_structure": "a calculated one from the Alexandria database"}, "values": {"mean_charges_e": {"Th": 1.25, "Sn": -1.63, "C": -2.1}, "mean_basin_volumes_Å3": {"Th": 26.8, "Sn": 34.4, "C": 16.5}}, "ground_state": {"method": "r²SCAN", "program": "our DFT code", "energy_above_hull_meV_per_atom": 30, "magnetic_order": "none"}, "run_times": {"this_property": ["Our DFT code, r²SCAN single point with Bader charges (10 atoms, 432 k-points): 17 s on 16 vCPUs (Intel Xeon)."]}}